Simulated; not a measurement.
{"formula": "Li2ZnSnSe4", "space_group": "Pc", "property": "the gap, split-off energies, and Rashba and valley splittings of an insulator", "method": {"name": "a study of the band edges with spin–orbit coupling, starting from the crystal as relaxed in r²SCAN", "program": "dft", "settings": {"functional": "r2SCAN"}, "run_in": "r²SCAN with spin–orbit coupling", "as_run": ["The DFT code calculated the crystal again in r²SCAN with spin–orbit coupling, self-consistently and with no atom moved."], "in_general": "The DFT code finds the band edges self-consistently with spin–orbit coupling, on the ground state's structure. A Rashba or other linear coefficient is half the slope at which the spins' branches part, from where time reversal joins them. In r²SCAN, split-off energies lie typically 5% under the measurements in Carrier and Wei (arXiv:cond-mat/0403409). One giant Rashba splitting matches Sakano's photoemission (arXiv:1205.3005). The gaps are too narrow. The DFT code gives the levels and spins. Our own scripts take their differences and slopes, and take the crystal field out of a split-off energy by Hopfield's model."}, "notes": ["The DFT code calculated the crystal again in r²SCAN with spin–orbit coupling, self-consistently and with no atom moved."], "structure": {"cell": {"a": 6.732, "b": 7.068, "c": 10.738, "beta": 128.78}, "sites": [["Li", "2a", 0, 0.1598, 0], ["Li", "2a", 0.2534, 0.335, 0.755], ["Zn", "2a", 0.7475, 0.3249, 0.2509], ["Sn", "2a", 0.4995, 0.1729, 0.5028], ["Se", "2a", 0.1166, 0.1822, 0.4982], ["Se", "2a", 0.382, 0.3277, 0.2515], ["Se", "2a", 0.6275, 0.1673, 0.0086], ["Se", "2a", 0.8689, 0.3455, 0.7507]], "relaxed_in": "r²SCAN", "starting_structure": "a measured one from the Crystallography Open Database"}, "values": {"band_gap_with_spin–orbit_coupling_in_r²SCAN_in_eV": 1.97, "split-off_energy_of_the_valence_edge_in_r²SCAN_in_eV": 0.376, "spin_splitting_at_the_valence_edge_in_r²SCAN_in_meV": 0, "linear_coefficient_of_the_valence_edge's_spin_splitting_in_r²SCAN_in_eV_Å": 0.12, "share_of_Rashba's_pattern_in_the_valence_edge's_spins_in_r²SCAN_in_%": 46, "share_of_the_valence_edge's_spins_on_one_axis_in_r²SCAN_in_%": 100, "overall_share_of_the_valence_edge's_spins_on_one_axis_in_r²SCAN_in_%": 99, "split-off_energy_of_the_conduction_edge_in_r²SCAN_in_eV": null, "spin_splitting_at_the_conduction_edge_in_r²SCAN_in_meV": 0, "linear_coefficient_of_the_conduction_edge's_spin_splitting_in_r²SCAN_in_eV_Å": 0.03, "share_of_Rashba's_pattern_in_the_conduction_edge's_spins_in_r²SCAN_in_%": 0, "share_of_the_conduction_edge's_spins_on_one_axis_in_r²SCAN_in_%": null, "overall_share_of_the_conduction_edge's_spins_on_one_axis_in_r²SCAN_in_%": null, "valley_splitting_of_the_valence_edge_in_r²SCAN_in_meV": 0}, "notes_on_the_results": {"notes": ["Band gap with the coupling: 1.97 eV, direct, at Γ, against 2.07 eV without it.", "Without the coupling, the valence edge at Γ has three levels within 113 meV. With it, the second pair of levels there lies 67 meV lower than the first, and the third 417 meV lower. That fits one threefold level which the crystal field has split, with a split-off energy of 376 meV, though the levels' orbitals weren't examined.", "Without the coupling, the conduction edge isn't a threefold level that lies clear of the other bands, so it gets no split-off energy.", "Spins at the valence edge: the band's two branches lie within 1 meV of each other. Near Γ they part by 2αk, with a linear coefficient α of 0.12 eV Å along [0 1 0] and next to nothing across it. The spins keep mostly to one axis, along [1 0 1]. Their component along it makes up 100% of their squared length, with each direction of k weighted by its splitting squared. By the same measure, Rashba's pattern makes up 46%.", "Spins at the conduction edge: the band's two branches lie within 1 meV of each other. Near Γ they have no splitting that is linear in k, or one with a coefficient under 0.05 eV Å."]}, "run_times": {"this_calculation": ["r²SCAN+SOC single point with band energies (16 atoms, 36 k-points, with a search for the band edges over many further k-points): 2.3 min on 16 vCPUs (AMD EPYC)."]}}